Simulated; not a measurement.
{"formula": "Na2CrPuSe4", "space_group": "P2/m", "property": "magnetic ground state among collinear orders", "method": {"name": "r²SCAN", "program": "dft", "known_error": "On compounds of Ce, Yb and the actinides in our tests, it told rightly whether a magnet has a net moment or is an antiferromagnet in 29 of 41, and gave moments to 30 of 43 that have no magnetic order."}, "notes": ["The moments are spins alone, and a site's is that within a sphere whose radius is about 0.4 of its atom's shortest bond.", "A label such as Se1 counts that element's sites, in the structure's order.", "The values with spin–orbit coupling rest on a further run, with no atom moved and the spins started along c. All the others leave it out. A small change in an actinide's spin doesn't show that the coupling matters little.", "The polarisation is averaged over about 0.1 eV.", "A partly filled 5f shell has several states in r²SCAN, and a calculation can end in one that is up to 0.1 eV per atom above the lowest, with another gap and another ranking of the magnetic orders.", "The moments on plutonium are the spins alone, without the orbital moment, which opposes the spin and is usually as large or larger. The real moments on plutonium, and their order, may be quite different, or they may vanish. With five 5f electrons plutonium's real moment is about 1 μB at most, and with six it is zero, so a larger spin here doesn't mean a larger real moment.", "Without a U, r²SCAN can turn an insulating sulfide or selenide with moments into a metal, as r²SCAN did GaV₄S₈ in our tests, though most such metals had no gap in HSE06 either.", "r²SCAN can give a metal moments that are too large, or that the real one lacks, and can choose the wrong order."], "caution": "Some of these results are doubtful; see the notes after them.", "structure": {"cell": {"a": 6.899, "b": 4.03, "c": 7.265, "beta": 108.56}, "sites": [["Na", "1a", 0, 0, 0], ["Na", "1e", 0.5, 0.5, 0], ["Cr", "1f", 0, 0.5, 0.5], ["Pu", "1g", 0.5, 0, 0.5], ["Se", "2m", 0.2128, 0, 0.71], ["Se", "2n", 0.2332, 0.5, 0.2712]], "relaxed_in": "r²SCAN", "starting_structure": "a calculated one from the Alexandria database"}, "values": {"magnetic_order": "ferromagnetic", "kind_of_order_is_decided_in_this_method": false, "net_moment_μB_per_formula_unit": 8.0, "magnetisation_T": 0.49, "site_moments_μB": {"Cr": 3.18, "Pu": 4.74, "Se1": -0.12, "Se2": -0.09}, "spin_polarisation_at_fermi_level_percent": 100, "whole_band_gap_of_the_insulating_spin_eV": 2.5, "with_spin_orbit": {"sizes_of_spin_moments_μB": {"Cr": 3.2, "Pu": 4.53}, "net_spin_moment_μB_per_formula_unit": 7.85}, "without_it_on_the_same_k_points": {"sizes_of_spin_moments_μB": {"Cr": 3.17, "Pu": 4.74}, "net_spin_moment_μB_per_formula_unit": 8.0}, "list_of_orders": [{"order": "parallel spins", "energy_meV_per_magnetic_atom": 0}, {"order": "spins opposed in none of the Cr–Pu pairs at 4.00 Å, none of the Cr–Cr pairs at 4.03 Å and all at 7.27 Å", "energy_meV_per_magnetic_atom": 0.6}, {"order": "spins opposed in 1/4 of the Cr–Pu pairs at 4.00 Å, half of the Cr–Cr pairs at 4.03 Å and none at 7.27 Å", "energy_meV_per_magnetic_atom": 17.9}, {"order": "Cr opposed to Pu (spins opposed in all of the Cr–Pu pairs at 4.00 Å, none of the Cr–Cr pairs at 4.03 Å and none at 7.27 Å)", "energy_meV_per_magnetic_atom": 41}]}, "ground_state": {"method": "r²SCAN", "program": "dft", "energy_above_hull_meV_per_atom": 66}, "notes_on_the_results": {"notes": ["By their coarse meshes of k-points, the list's energies can be several meV off.", "The magnetic order is undecided, since the lowest states are too close to rank with confidence. One of them has opposed spins and no net moment, and the values are for another.", "This is the lowest state found from 11 collinear starts. The list's distances and energies, per Cr or Pu atom, are from rougher runs with fewer k-points, on the structure relaxed from parallel spins. With the full k-points, and relaxed only where that promised a gain, the best other state lies 0.6 meV per Cr or Pu atom higher. The list leaves out further states, from +22 up.", "It is a half-metal, with its gap in the minority spin. r²SCAN puts the filled 5f levels of plutonium too high and the empty ones too low, which can close a gap, and then makes its magnetic order and spin polarisation unreliable.", "Spin–orbit coupling takes the ground state's density of states at the Fermi level from 0.12 to 0.16 per eV per atom."]}}